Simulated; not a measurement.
{"formula": "Hf3Ti2Al", "space_group": "Cmmm", "property": "relaxed structure and formation energy", "method": {"name": "r²SCAN", "program": "dft", "known_error": "On alloys and other crystals with few anions or none in our tests, it missed measured formation enthalpies by 0.05 eV per atom and volumes by 1.5% on average. Its competing phases and elements may have used any of our builds. Put on one zero, their energies agreed within 0.13 meV per atom in nine of ten, but about one magnetic run in fifty ended in another state."}, "notes": ["A learned potential took the relaxation's first steps, and DFT finished it. No distortion of lower symmetry was looked for, except any that an order of spins or orbitals brings, so the crystal may be unstable against one.", "The values with spin–orbit coupling rest on a further run, with no atom moved and the spins started along c. All the others leave it out.", "The hull is built from a list of measured and predicted phases of these elements, in the same method. Most of those were relaxed by a learned potential and then loosely by DFT, which in a few left the potential's cell as it was.", "In our tests the cohesive energies of 22 transition metals missed by 0.4 eV per atom on average, and a compound carries its elements' errors in proportion.", "The states at the Fermi level are averaged over about 0.1 eV.", "A label such as Hf1 counts that element's sites, in the structure's order.", "The formation energy is relative to hcp Hf, ω-Ti (lower in r²SCAN than its usual form) and fcc Al.", "Our list of phases has no other structure of this formula, so none was compared.", "r²SCAN can give a metal moments that are too large, or that the real one lacks, and can choose the wrong order."], "structure": {"cell": {"a": 4.451, "b": 13.711, "c": 3.863}, "sites": [["Hf", "2a", 0, 0, 0], ["Hf", "4i", 0, 0.3353, 0], ["Ti", "4j", 0, 0.171, 0.5], ["Al", "2c", 0.5, 0, 0.5]], "relaxed_in": "r²SCAN", "before_relaxation": {"source": "a calculated one from the Alexandria database", "space_group": "Cmmm", "cell": {"a": 4.301, "b": 13.029, "c": 4.165}, "sites": [["Hf", "2a", 0, 0, 0], ["Hf", "4i", 0, 0.3352, 0], ["Ti", "4j", 0, 0.1679, 0.5], ["Al", "2c", 0.5, 0, 0.5]]}}, "values": {"formation_energy_eV_per_atom": -0.13, "energy_above_hull_meV_per_atom": 59, "cohesive_energy_eV_per_atom": 5.47, "band_gap_eV": 0.0, "states_at_fermi_level_per_eV_per_atom": 0.79, "unenhanced_sommerfeld_coefficient_mJ_per_K2_per_mol_of_atoms": 1.85, "density_g_per_cm3": 9.27, "volume_Å3_per_atom": 19.65, "magnetic_order": "antiferromagnetic", "kind_of_order_is_decided_in_this_method": true, "net_moment_μB_per_formula_unit": 0.0, "formation_energy_with_spin_orbit_eV_per_atom": -0.135, "band_gap_with_spin_orbit_eV": 0.0, "states_at_fermi_level_with_spin_orbit_per_eV_per_atom": 0.8, "dimensions_of_bonding": 3, "is_polar": false, "nearest_neighbours_Å": {"Hf–Al": 2.95, "Hf–Ti": 2.95}, "neighbours": {"Hf1": "4 Al at 2.95 Å, 4 Ti at 3.04 Å and 4 Hf at 3.17 Å [cuboctahedron]", "Hf2": "6 Ti (4 at 2.95 and 2 at 2.97 Å), 2 Al at 2.97 Å and 4 Hf (2 at 3.17 and 2 at 3.23 Å) [cuboctahedron]", "Ti": "8 Hf (4 at 2.95, 2 at 2.97 and 2 at 3.04 Å), 2 Ti at 3.11 Å and 2 Al at 3.23 Å [cuboctahedron]", "Al": "8 Hf (4 at 2.95 and 4 at 2.97 Å) and 4 Ti at 3.23 Å [cuboctahedron]"}, "shortest_distances_of_other_pairs_Å": {"Al–Al": 3.86}, "lowest_mixture_of_other_formulas": [{"formula": "Ti3Al", "space_group": "P6_3/mmc", "share_of_atoms": 0.444, "formation_energy_eV_per_atom": -0.296, "structure_is_from": "the Materials Project"}, {"formula": "Hf", "share_of_atoms": 0.426}, {"formula": "Hf4Al3", "space_group": "P6/mmm", "share_of_atoms": 0.13, "formation_energy_eV_per_atom": -0.446, "structure_is_from": "the Materials Project"}], "energy_above_that_mixture_meV_per_atom": 59}, "run_times": {"relaxation_and_ground_state": ["The learned potential PET-MAD, first guess at the structure, which DFT may not use (6 atoms): 11 s on 4 vCPUs (AMD EPYC).", "r²SCAN single point, 32 runs: from 10 s (6 atoms, 288 k-points, light settings) to 76 s (6 atoms, 756 k-points, spin-polarised) on 4 vCPUs, summing to 10 min.", "r²SCAN single point, 4 runs (12 atoms): from 9 s (400 k-points) to 27 s (384 k-points, spin-polarised) on 16 vCPUs (AMD EPYC), summing to 66 s.", "r²SCAN relaxation, 7 runs: from 11 s (12 atoms, 189 k-points, 4 steps) to 72 s (12 atoms, 189 k-points, spin-polarised, 9 steps) on 16 vCPUs, summing to 3.1 min.", "r²SCAN relaxation, 2 runs (6 atoms, 336 k-points): 10 s (2 steps) and 30 s (9 steps) on 4 vCPUs (Intel Xeon).", "r²SCAN single point with band energies (12 atoms, 384 k-points, bands at 176 k-points, spin-polarised): 42 s on 16 vCPUs (AMD EPYC).", "r²SCAN single point with density of states (12 atoms, 135 k-points, 1,080-point k-mesh for the density of states, spin-polarised): 28 s on 16 vCPUs (AMD EPYC).", "r²SCAN+SOC single point with density of states (12 atoms, 135 k-points, 1,080-point k-mesh for the density of states): 2.2 min on 16 vCPUs (AMD EPYC).", "Together these used 2.8 vCPU-hours."]}}